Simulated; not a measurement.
{"material": "amorphous Mg₃₉Al₃₅Si₂₆ oxide", "family": "silicate glasses and oxynitrides", "design": {"base": "Al", "second": "Mg", "second_percent": 39, "third": "Si", "third_percent": 26, "fourth": null, "fourth_percent": 0, "nitrogen": 0}, "nominal_atomic_percent": {"Al": 14.37, "Mg": 16.02, "O": 58.93, "Si": 10.68}, "method": "The learned potential PET-MAD-S 1.6 cooled 6 melts of about 98 atoms (starting temperature 3500 to 4200 K) at 77 to 92 K/ps, with its pressure corrected to DFT's, to 45% of their starting temperature, and then to 300 K in a few ps. r²SCAN+rVV10 then relaxed each glass's atoms and volume at 0 K. Springs kept the hot anions from pairing. So fast a quench leaves more disorder than a real glass has, and the composition may really crystallise or unmix. VASP then calculated the cells in r²SCAN+rVV10 at one k-point, without spin. A cell counts as relaxed if no force is over 0.15 eV/Å. A learned potential proposes how the ions follow a strain or a field, and directions in which it slides are pinned. That can leave one cell's modulus a fifth too high. The moduli are Voigt's averages, an upper bound. Neighbours are counted within 1.32 times the cation's usual distance to its three nearest anions, and their means are over the cations. The mean bond length averages each kind of bond's median. The formation energy is from the elements' crystals and molecules, whose runs had their own cutoff and k-meshes, with no correction. The electrons' responses are plain r²SCAN's. The spectrum is of independent electrons on a finer mesh, with the empty bands raised by HSE06's shift. Tauc's line is fitted where α is 30,000 to 200,000 per cm, and no gap is given where it ends well below the cells' lowest transitions. The index is at 633 nm, from ε∞ in a finite field, with that spectrum's dispersion.", "check_against_measurements": {"summary": "Against measurements on dense films and bulk glasses of oxides and oxynitrides, this method's mean error, and its root-mean-square error in a change, were: density 1% low and 5% (45 cases); Young's modulus 18% low and 21% (29 cases); index 1% high and 3% (34 cases); dielectric constant κ 3% low and 37% (76 cases); Tauc gap 13% low and 23% (31 cases, and 1 with no value). Over amorphous materials of all sorts, they were 1% high and 2% for 50 bond lengths, and 1% high and 13% for 53 coordination numbers. No formation energy or thermal conductivity was compared.", "properties": {"density": {"bar": "met", "least_change_taken_as_resolved": "12%"}, "Young's modulus": {"bar": "missed, with an error in a change of 21% (23% among films), against a bar of 11% and 64% for predicting no change", "least_change_taken_as_resolved": "26%"}, "refractive index": {"bar": "missed, with an error in a change of 4.1% among films, against a bar of 3.5% and 19% for predicting no change", "least_change_taken_as_resolved": "7%"}, "dielectric constant κ": {"bar": "missed, with an error in a change of 37% (45% among films), against a bar of 15% and 90% for predicting no change", "least_change_taken_as_resolved": "45%"}, "Tauc gap": {"bar": "missed, with an error in a change of 23%, against a bar of 9% and 39% for predicting no change", "least_change_taken_as_resolved": "26%"}, "mean bond length": {"bar": "missed, with an error in a change of 2.7% among films, against a bar of 2% and 22% for predicting no change", "least_change_taken_as_resolved": "4%"}, "mean coordination number": {"bar": "missed, with an error in a change of 13% (15% among films), against a bar of 10% and 69% for predicting no change", "least_change_taken_as_resolved": "17%"}}}, "density_g_per_cm3": {"mean": 2.908, "standard_error": 0.05, "cells": 6}, "youngs_modulus_gpa": {"mean": 115.833, "standard_error": 5.706, "cells": 6}, "refractive_index": {"mean": 1.62, "standard_error": 0.01, "cells": 4}, "static_dielectric_constant": {"mean": 7.597, "standard_error": 0.279, "cells": 4}, "tauc_gap_ev": {"mean": 5.592, "standard_error": 0.04, "cells": 4}, "mean_coordination": {"mean": 4.527, "standard_error": 0.082, "cells": 6}, "mean_bond_length_angstrom": {"mean": 1.859, "standard_error": 0.008, "cells": 6}, "formation_energy_ev_per_atom": {"mean": -3.072, "standard_error": 0.005, "cells": 6}, "reuss_lower_bound_on_youngs_modulus_gpa": 105.339, "neighbours": {"Al": {"O": {"number": 4.369, "median_distance_angstrom": 1.791}}, "Mg": {"O": {"number": 4.989, "median_distance_angstrom": 2.034}}, "O": {"Al": {"number": 1.061, "median_distance_angstrom": 1.791}, "Mg": {"number": 1.355, "median_distance_angstrom": 2.034}, "Si": {"number": 0.737, "median_distance_angstrom": 1.633}}, "Si": {"O": {"number": 4.048, "median_distance_angstrom": 1.633}}}, "spectrum": {"note": "Near and below the gap it includes the defect states that so fast a quench leaves.", "photon_energy_ev": [4.6, 5.1, 5.6, 6.1, 6.6, 7.1, 7.6, 8.1, 8.6], "epsilon_2": [0.0, 0.001, 0.016, 0.072, 0.163, 0.326, 0.51, 0.708, 0.912]}, "notes_on_the_results": {"remarks": ["HSE06's highest filled and lowest empty levels at Γ, which may be a defect's, lie 5.69, 5.49, 5.16, 5.36 eV apart in the cells. It puts the six levels on each side of the gap 1.14 eV further apart, on average, than r²SCAN does.", "Tauc's line is fitted to the cells' mean r²SCAN spectrum of independent electrons, raised by that much, where α is 30,000 to 200,000 cm⁻¹. α first reaches 10,000 cm⁻¹ at 6.05 eV and 100,000 cm⁻¹ at 7.55 eV.", "The cells' own indices are 1.636, 1.636, 1.594, 1.615, and those cells' mean density is 2.899 g/cm³."]}, "run_times": ["melt and quench on the learned potential PET-MAD-S 1.6 (with VASP's single points, to correct its pressure), 6 runs (95 to 100 atoms): 5,306 to 6,016 s each on 4 vCPUs (AMD EPYC, Intel Xeon).", "r²SCAN+rVV10 relaxation in VASP, 6 runs (95 to 100 atoms): 283 to 353 s each on 16 vCPUs (AMD EPYC, Intel Xeon).", "r²SCAN response to a field in VASP, 4 runs (95 to 100 atoms): 682 to 1,550 s each on 16 vCPUs (AMD EPYC).", "r²SCAN+rVV10 force constants in VASP, 4 runs (95 to 100 atoms): 450 to 575 s each on 16 vCPUs (AMD EPYC, Intel Xeon).", "r²SCAN+rVV10 elastic constants in VASP, 6 runs (95 to 100 atoms): 548 to 1,102 s each on 16 vCPUs (AMD EPYC, Intel Xeon).", "HSE06 levels in VASP, 4 runs (95 to 100 atoms): 103 to 163 s each on 16 vCPUs (AMD EPYC, Intel Xeon).", "r²SCAN optical spectrum in VASP, 4 runs (95 to 100 atoms): 362 to 868 s each on 16 vCPUs (AMD EPYC, Intel Xeon)."]}